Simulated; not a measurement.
{"material": "amorphous SiO₂/largely crystalline HfO₂ with an oxide layer of 75% Sc and 25% La", "family": "dipole layers between amorphous silica and largely crystalline hafnia", "design": {"dopant": "La", "codopant": "Sc", "share": 75}, "added_cations_1e14_per_cm2": {"La": 1.81, "Sc": 5.44}, "method": "Learned potentials made this structure. NEP89 quenched the two films, and PET-MAD relaxed them, and then, with every mass set to 25 u, melted the middle of the stack at 5000 K, held it at 3200 K for 4.5 ps, cooled it to 1400 K in 9 ps and then to 100 K, and relaxed it. r²SCAN at 500 eV (PAW, Γ point, dipole correction) then relaxed it for up to 12 steps, towards 0.12 eV/Å. Atoms tagged 0 stayed where the potentials put them, and those tagged 2 moved as one body. The undoped stacks' and crystalline oxides' values were calculated beforehand in the DFT code, with the same PAW files. A threshold shift is the vacuum step of a blank, which is the same stack with a layer of HfO₂, less this stack's.", "check_against_measurements": "This method missed its check: for six elements, differences between mean shifts were 0.32 V off, where 0.25 was allowed and predicting no change gives 0.44. That supports a large change's direction, and not its size. The other quantities are unchecked. Measured with Sc alone, in other stacks: −0.05 V for a whole film of its oxide, with fixed charge taken out (Adachi et al., ECS Transactions 11(4), 157, 2007).", "limits": "There is no silicon channel, gate metal or fixed charge, and the layer was put at the interface by hand. The potentials have no explicit long-range electrostatics. PET-MAD's energies favour large dipoles more than r²SCAN's do, so it probably exaggerates differences between layers. The slab's free faces can set its gap. The melt's height is fixed by an assumed volume for each oxide, which the added thickness mostly repeats.", "note": "This is one small glass. Its step scatters from glass to glass by 0.6 to 1.2 V, depending on the layer, so only the mean of many is a prediction. A state's shares are as the DFT code divides it among the atoms, and another division would give other shares.", "zero_of_the_shifts": "The blank only adds HfO₂ to HfO₂, which should shift nothing, yet its vacuum step lies 0.26 ± 0.05 V from that of the stack with no layer, for an unknown cause. So the zero of these shifts is unsure by about that much, and those from the blank were mostly more negative than the measured ones.", "threshold_shift_of_all_cells_V": {"mean": -0.344, "standard_error": 0.061, "cells": 128, "mean_from_the_stack_with_no_layer": -0.079}, "r2SCAN": {"vacuum_step_hafnia_less_silica_eV": -1.061, "slab_gap_eV": 4.335, "highest_filled_state_shares": {"O": 0.95, "Si": 0.0, "Hf": 0.02, "La": 0.01, "Sc": 0.02}, "lowest_empty_state_shares": {"O": 0.29, "Si": 0.0, "Hf": 0.18, "La": 0.18, "Sc": 0.35}, "threshold_shift_V": -0.599, "largest_force_left_eV_per_angstrom": 0.081, "dopants": {"La": {"effective_coordination_number": 4.62, "oxygen_bond_angstrom": 2.421, "share_of_its_oxygens_on_Si": 0.3, "share_of_its_oxygens_on_Hf": 0.5}, "Sc": {"effective_coordination_number": 4.9, "oxygen_bond_angstrom": 2.084, "share_of_its_oxygens_on_Si": 0.3, "share_of_its_oxygens_on_Hf": 0.57}}, "Si_O_Si_bridges": 44, "oxygens_on_one_Si": 8, "O_O_bonds": 0}, "structure_from_the_learned_potentials": {"cell_angstrom": [10.5, 10.5, 29.0], "elements": "O O O O O O Si O O O O Si O Si O O O O O O Si Si O O O Si O O Si Si O O Si O O O Si Si O O O Si O Si O Si O O O O O Si Si Si O O Si Si O Si O Si O Si O O O Si O O O Si O Hf Hf O O Hf O Hf Hf O O Hf O O Hf O O O O O Hf Hf Hf O O O O O O Hf O Hf O O O Hf O Hf O Hf Hf Hf O O Hf O O O O O O Hf O O O O O O O O Hf O O O Hf Hf O O Hf Hf O O La O O Sc Sc O Sc O O Sc O La O Sc O O Sc O O O", "tags": "01110010100100101010101110010100001011001011010001100111001001001101110112221122112222222111111122212222122211122111112121111222112112212122211111111111111111111111", "positions_angstrom": [[5.513, 0.102, 5.517], [9.517, 0.629, 9.727], [10.354, 6.632, 12.017], [6.078, 7.072, 10.382], [1.048, 9.253, 6.281], [4.401, 6.578, 8.405], [4.332, 3.58, 9.642], [0.268, 1.223, 5.476], [5.895, 1.584, 13.059], [9.171, 1.807, 7.462], [7.974, 6.078, 5.348], [4.655, 2.186, 12.305], [6.774, 4.021, 6.326], [9.333, 6.546, 8.089], [9.454, 9.426, 16.505], [2.059, 8.61, 8.594], [8.236, 0.501, 12.057], [5.366, 3.629, 8.408], [9.258, 6.537, 9.703], [2.837, 3.448, 8.968], [5.076, 7.719, 9.326], [8.251, 4.642, 6.126], [4.206, 4.899, 10.606], [7.802, 6.811, 12.131], [2.535, 5.795, 12.501], [6.03, 10.327, 8.531], [4.247, 4.987, 6.363], [6.819, 10.497, 9.95], [10.263, 1.562, 8.614], [2.498, 8.918, 10.08], [8.074, 7.434, 7.535], [4.642, 2.486, 6.109], [9.298, 1.867, 5.842], [9.106, 3.44, 5.404], [8.912, 8.826, 10.83], [2.879, 0.58, 6.016], [9.163, 8.595, 15.103], [1.355, 6.295, 11.457], [4.71, 0.629, 7.99], [7.489, 8.835, 5.421], [7.764, 7.355, 17.957], [4.408, 0.924, 6.4], [1.809, 7.821, 11.067], [2.048, 1.003, 11.677], [7.22, 0.104, 7.478], [4.024, 5.096, 12.212], [5.75, 8.758, 8.294], [9.016, 5.047, 7.516], [2.831, 7.26, 6.46], [1.714, 2.525, 11.193], [2.211, 10.454, 10.437], [1.318, 0.357, 6.396], [1.547, 7.996, 7.187], [1.514, 3.541, 9.926], [2.082, 0.138, 15.781], [1.266, 5.094, 10.369], [7.268, 7.373, 6.101], [4.265, 6.544, 6.783], [4.747, 10.129, 14.958], [5.257, 3.793, 6.795], [1.049, 0.831, 7.933], [6.207, 7.193, 12.009], [5.643, 7.14, 6.141], [7.098, 10.354, 5.866], [4.77, 2.398, 10.669], [4.069, 8.625, 10.219], [0.276, 7.023, 7.469], [8.342, 10.377, 10.593], [5.209, 6.083, 12.715], [0.203, 3.006, 9.18], [8.124, 0.929, 5.204], [9.05, 7.228, 11.166], [0.56, 10.059, 18.265], [0.463, 1.914, 23.365], [0.463, 7.169, 23.364], [5.716, 3.067, 23.787], [0.542, 7.47, 18.012], [5.757, 3.584, 18.242], [9.217, 8.318, 23.788], [9.214, 9.754, 22.26], [0.461, 0.998, 19.706], [0.073, 8.909, 14.306], [2.208, 8.316, 23.79], [7.463, 7.17, 23.369], [7.463, 0.665, 21.779], [3.962, 0.664, 21.777], [2.213, 4.503, 22.267], [5.714, 8.318, 23.796], [9.214, 5.876, 23.737], [7.396, 9.892, 18.231], [5.648, 10.102, 20.151], [2.222, 2.025, 19.606], [0.248, 0.614, 16.372], [2.216, 8.666, 18.572], [7.377, 0.887, 19.588], [9.219, 4.768, 20.062], [7.467, 3.391, 21.972], [3.963, 5.916, 21.782], [0.466, 5.907, 21.784], [7.441, 2.326, 17.984], [0.465, 3.382, 21.975], [3.963, 7.167, 23.368], [5.71, 0.627, 23.734], [2.212, 9.752, 22.258], [3.702, 7.374, 18.005], [0.463, 8.631, 21.965], [2.216, 5.874, 23.738], [5.715, 4.507, 22.263], [2.646, 7.153, 15.33], [4.046, 0.844, 19.641], [5.713, 4.786, 20.118], [5.713, 9.755, 22.264], [9.217, 4.505, 22.266], [7.496, 6.216, 19.737], [3.916, 10.007, 17.993], [9.836, 1.373, 14.881], [2.281, 3.632, 18.22], [5.648, 2.084, 19.74], [2.211, 3.064, 23.795], [7.424, 4.855, 18.269], [3.964, 3.39, 21.978], [3.993, 4.81, 18.265], [0.495, 4.737, 18.22], [4.001, 6.184, 19.737], [2.226, 4.766, 20.076], [9.212, 0.624, 23.732], [3.964, 8.638, 21.979], [0.463, 0.658, 21.78], [2.191, 7.319, 20.042], [4.032, 2.238, 17.701], [7.462, 5.917, 21.784], [2.352, 4.466, 16.357], [9.172, 8.781, 18.49], [9.214, 3.066, 23.792], [5.711, 5.876, 23.736], [9.252, 2.036, 19.724], [7.464, 1.921, 23.361], [0.463, 6.13, 19.712], [7.462, 8.638, 21.977], [2.212, 0.622, 23.731], [3.962, 1.917, 23.363], [9.126, 3.581, 18.228], [2.303, 9.994, 20.135], [9.104, 4.536, 16.409], [0.52, 5.791, 15.98], [3.452, 1.074, 12.496], [5.743, 7.304, 19.647], [7.367, 5.873, 16.407], [6.305, 10.215, 13.614], [5.735, 7.216, 16.354], [5.817, 8.429, 17.949], [9.275, 7.326, 19.971], [8.073, 9.498, 14.308], [3.902, 0.691, 16.349], [5.72, 4.564, 16.377], [2.633, 8.932, 14.113], [9.217, 10.04, 20.11], [9.683, 0.175, 13.381], [8.868, 7.046, 15.357], [5.779, 8.611, 12.6], [4.094, 5.953, 16.391], [4.147, 3.642, 12.908], [0.374, 2.17, 17.674], [1.03, 0.31, 12.671]]}, "structure_after_r2SCAN": {"cell_angstrom": [10.5, 10.5, 29.0], "elements": "O O O O O O Si O O O O Si O Si O O O O O O Si Si O O O Si O O Si Si O O Si O O O Si Si O O O Si O Si O Si O O O O O Si Si Si O O Si Si O Si O Si O Si O O O Si O O O Si O Hf Hf O O Hf O Hf Hf O O Hf O O Hf O O O O O Hf Hf Hf O O O O O O Hf O Hf O O O Hf O Hf O Hf Hf Hf O O Hf O O O O O O Hf O O O O O O O O Hf O O O Hf Hf O O Hf Hf O O La O O Sc Sc O Sc O O Sc O La O Sc O O Sc O O O", "tags": "01110010100100101010101110010100001011001011010001100111001001001101110112221122112222222111111122212222122211122111112121111222112112212122211111111111111111111111", "positions_angstrom": [[5.513, 0.102, 5.517], [9.525, 0.637, 9.736], [10.383, 6.637, 12.016], [6.122, 7.118, 10.387], [1.048, 9.253, 6.281], [4.401, 6.578, 8.405], [4.332, 3.602, 9.639], [0.268, 1.223, 5.476], [5.992, 1.648, 12.999], [9.171, 1.807, 7.462], [7.974, 6.078, 5.348], [4.713, 2.231, 12.296], [6.774, 4.021, 6.326], [9.333, 6.546, 8.089], [9.635, 9.654, 16.685], [2.059, 8.61, 8.594], [8.309, 0.452, 12.101], [5.366, 3.629, 8.408], [9.275, 6.522, 9.7], [2.837, 3.448, 8.968], [5.091, 7.715, 9.329], [8.251, 4.642, 6.126], [4.233, 4.93, 10.592], [7.844, 6.811, 12.133], [2.57, 5.814, 12.493], [6.03, 10.327, 8.531], [4.247, 4.987, 6.363], [6.841, 10.496, 9.952], [10.263, 1.562, 8.614], [2.512, 8.915, 10.08], [8.074, 7.434, 7.535], [4.642, 2.486, 6.109], [9.298, 1.867, 5.842], [9.106, 3.44, 5.404], [8.934, 8.812, 10.797], [2.879, 0.58, 6.016], [9.296, 8.818, 15.296], [1.381, 6.302, 11.458], [4.71, 0.629, 7.99], [7.489, 8.835, 5.421], [7.949, 7.623, 18.186], [4.408, 0.924, 6.4], [1.803, 7.815, 11.032], [2.116, 1.018, 11.685], [7.22, 0.104, 7.478], [4.065, 5.143, 12.196], [5.75, 8.758, 8.294], [9.016, 5.047, 7.516], [2.831, 7.26, 6.46], [1.75, 2.526, 11.192], [2.264, 10.454, 10.459], [1.318, 0.357, 6.396], [1.547, 7.996, 7.187], [1.519, 3.54, 9.932], [2.255, 0.377, 15.998], [1.284, 5.086, 10.383], [7.268, 7.373, 6.101], [4.265, 6.544, 6.783], [4.88, 10.358, 15.052], [5.257, 3.793, 6.795], [1.049, 0.831, 7.933], [6.266, 7.247, 12.013], [5.643, 7.14, 6.141], [7.098, 10.354, 5.866], [4.782, 2.423, 10.659], [4.079, 8.602, 10.231], [0.276, 7.023, 7.469], [8.366, 10.364, 10.612], [5.23, 6.157, 12.691], [0.207, 3.002, 9.19], [8.124, 0.929, 5.204], [9.084, 7.225, 11.161], [0.75, 10.313, 18.457], [0.668, 2.2, 23.585], [0.669, 7.455, 23.584], [5.922, 3.353, 24.007], [0.739, 7.724, 18.23], [5.953, 3.841, 18.458], [9.423, 8.605, 24.008], [9.42, 10.04, 22.48], [0.655, 1.25, 19.913], [0.183, 9.072, 14.451], [2.414, 8.603, 24.01], [7.668, 7.456, 23.589], [7.668, 0.951, 21.999], [4.168, 0.951, 21.997], [2.419, 4.789, 22.487], [5.919, 8.604, 24.016], [9.419, 6.162, 23.957], [7.61, 10.169, 18.451], [5.846, 10.366, 20.358], [2.414, 2.284, 19.795], [0.408, 0.858, 16.551], [2.408, 8.916, 18.787], [7.581, 1.16, 19.808], [9.417, 5.044, 20.284], [7.672, 3.677, 22.192], [4.169, 6.202, 22.002], [0.672, 6.194, 22.004], [7.643, 2.583, 18.212], [0.67, 3.668, 22.195], [4.168, 7.453, 23.588], [5.916, 0.913, 23.954], [2.418, 10.038, 22.478], [3.885, 7.618, 18.223], [0.669, 8.918, 22.185], [2.422, 6.16, 23.958], [5.92, 4.793, 22.483], [2.821, 7.396, 15.509], [4.244, 1.094, 19.842], [5.914, 5.053, 20.341], [5.918, 10.041, 22.484], [9.423, 4.791, 22.486], [7.693, 6.48, 19.955], [4.126, 10.242, 18.187], [10.062, 1.505, 14.969], [2.485, 3.893, 18.439], [5.831, 2.347, 19.948], [2.417, 3.35, 24.015], [7.611, 5.114, 18.49], [4.169, 3.676, 22.198], [4.194, 5.055, 18.491], [0.699, 4.982, 18.448], [4.194, 6.441, 19.957], [2.43, 5.035, 20.295], [9.418, 0.91, 23.952], [4.17, 8.924, 22.199], [0.668, 0.944, 22.0], [2.383, 7.592, 20.266], [4.228, 2.465, 17.881], [7.668, 6.203, 22.004], [2.556, 4.739, 16.582], [9.369, 9.039, 18.702], [9.419, 3.352, 24.012], [5.917, 6.162, 23.956], [9.461, 2.308, 19.951], [7.669, 2.207, 23.581], [0.66, 6.395, 19.93], [7.668, 8.925, 22.198], [2.418, 0.908, 23.951], [4.168, 2.203, 23.583], [9.326, 3.844, 18.452], [2.503, 10.263, 20.337], [9.292, 4.786, 16.642], [0.702, 6.048, 16.198], [3.516, 1.114, 12.512], [5.935, 7.562, 19.869], [7.544, 6.121, 16.631], [6.426, 10.312, 13.651], [5.921, 7.463, 16.586], [6.016, 8.682, 18.184], [9.477, 7.598, 20.186], [8.187, 9.696, 14.495], [4.102, 0.897, 16.533], [5.905, 4.813, 16.594], [2.756, 9.19, 14.288], [9.432, 10.309, 20.324], [9.784, 0.297, 13.476], [9.004, 7.276, 15.575], [5.926, 8.674, 12.653], [4.278, 6.21, 16.609], [4.216, 3.692, 12.898], [0.528, 2.412, 17.846], [1.109, 0.346, 12.705]]}, "run_times": ["melt and quench of 2 cells with the learned potential PET-MAD, 64 runs (164 atoms): 1,986 to 5,424 s each on 4 vCPUs (AMD EPYC, Intel Xeon).", "r²SCAN relaxation, 128 runs (164 atoms): 110 to 802 s each on 16 vCPUs (AMD EPYC, Intel Xeon).", "HSE06 single point, 4 runs (164 atoms): 373 to 626 s each on 16 vCPUs (AMD EPYC, Intel Xeon)."]}